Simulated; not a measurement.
{"material": "amorphous Sn₅₃Zn₂₂Si₁₅In₁₀ oxide", "nominal_atomic_percent": {"In": 3.66, "O": 63.37, "Si": 5.49, "Sn": 19.41, "Zn": 8.06}, "how_its_cells_were_made": "The learned potential PET-MAD-S 1.6 cooled 6 melts of about 100 atoms (starting temperature 3400 to 3800 K) at 74 to 84 K/ps, with its pressure corrected to DFT's, to 45% of their starting temperature, and then to 300 K in a few ps. VASP, in r²SCAN+rVV10 without spin, then relaxed each glass's atoms and volume at 0 K. Springs kept the hot anions from pairing. So fast a quench leaves more disorder than a real glass has, and the composition may really crystallise or unmix.", "cell": "Number 4 of 6. One cell's values scatter about the glass's.", "atoms_in_the_cell": {"In": 2, "O": 63, "Si": 6, "Sn": 20, "Zn": 8}, "structure": {"method": "A learned potential's quench, last relaxed in r²SCAN+rVV10 by our DFT code.", "cubic_cell_side_angstrom": 10.742, "positions_angstrom": {"In": [[2.9, 5.05, 7.78], [7.71, 4.69, 10.26]], "O": [[8.51, 2.71, 3.81], [9.72, 2.65, 7.21], [6.06, 0.56, 3.91], [6.68, 7.15, 7.11], [9.72, 0.12, 6.78], [7.4, 6.72, 10.2], [4.46, 4.95, 2.91], [2.63, 0.39, 10.23], [7.35, 9.38, 10.44], [3.31, 3.1, 8.58], [6.29, 3.89, 8.77], [5.91, 4.31, 0.66], [8.63, 3.4, 1.16], [2.3, 5.09, 4.27], [8.43, 1.52, 9.54], [10.26, 9.42, 4.32], [4.22, 0.41, 1.93], [1.57, 0.56, 7.62], [3.96, 5.63, 9.55], [9.76, 4.68, 10.05], [5.03, 9.2, 5.51], [2.02, 9.22, 5.76], [9.82, 6.13, 2.08], [8.99, 0.14, 2.28], [6.57, 10.13, 8.02], [4.35, 4.16, 6.3], [10.42, 10.25, 9.89], [0.42, 2.53, 9.39], [10.47, 7.49, 10.38], [0.09, 7.4, 6.41], [1.06, 7.46, 3.92], [5.6, 6.83, 4.6], [5.64, 2.74, 2.71], [4.92, 7.08, 0.85], [7.01, 4.44, 5.71], [5.11, 1.55, 9.73], [8.27, 8.4, 2.04], [6.63, 0.88, 1.25], [3.47, 8.05, 3.72], [0.19, 9.08, 1.72], [1.13, 5.65, 9.04], [9.79, 5.05, 4.72], [0.1, 1.44, 4.46], [1.32, 8.72, 8.3], [1.15, 4.52, 6.71], [2.0, 10.1, 3.29], [7.32, 1.75, 6.29], [8.65, 7.44, 4.83], [9.27, 5.64, 7.66], [8.98, 8.43, 7.96], [7.77, 10.0, 5.22], [3.3, 6.64, 6.42], [5.85, 8.81, 2.85], [2.12, 5.98, 1.45], [7.17, 5.08, 2.8], [0.44, 4.04, 1.7], [5.02, 7.96, 9.02], [2.82, 8.02, 10.59], [2.58, 2.39, 3.01], [3.62, 9.88, 7.72], [0.67, 1.19, 1.32], [3.2, 3.28, 0.63], [4.85, 1.46, 6.89]], "Si": [[5.86, 4.28, 2.32], [2.05, 9.75, 7.29], [2.03, 8.81, 4.22], [5.54, 1.11, 2.49], [4.17, 7.18, 10.16], [5.11, 8.3, 4.13]], "Sn": [[8.02, 6.03, 6.09], [10.61, 7.28, 8.42], [10.19, 0.94, 8.57], [6.14, 0.09, 6.05], [9.31, 9.03, 6.03], [2.67, 1.37, 1.26], [0.77, 5.89, 5.29], [10.58, 4.12, 8.23], [2.42, 4.21, 2.38], [9.9, 7.89, 3.01], [0.15, 0.15, 2.96], [4.62, 3.65, 10.01], [9.1, 4.41, 2.91], [6.8, 0.48, 9.88], [7.1, 8.16, 8.81], [4.18, 5.52, 4.91], [3.46, 1.06, 8.49], [6.02, 3.19, 6.88], [9.22, 1.77, 5.48], [0.36, 5.79, 0.46]], "Zn": [[3.22, 7.57, 1.78], [7.51, 9.87, 3.22], [8.14, 1.79, 2.07], [10.41, 2.66, 0.46], [6.72, 7.69, 1.2], [1.42, 9.43, 10.32], [9.29, 9.52, 0.57], [4.57, 8.04, 7.1]]}}, "density": {"method": "The volume that VASP's r²SCAN+rVV10 gave after the learned potential's quench.", "known_error": "It was 4% from the measured density (root mean square) in 45 oxide glasses and dense films.", "g_per_cm3": 5.76}, "thermal_conductivity": {"method": "Calculated by the harmonic theory of Allen and Feldman, in r²SCAN+rVV10 without spin, by our plane-wave PAW DFT code. That relaxed the cell's atoms again at its volume, to 0.003 eV/Å, and found its force constants by perturbation theory, at 500 eV and Γ. They were interpolated to 4×4×4 wavevectors, with the long-ranged forces of the Born charges. A mode's diffusivity sums its couplings to the others by the heat flux, and we gave that sum's delta function a Gaussian's standard deviation of 1.1 meV, which is four spacings of the lower half of the modes. The modes have Bose–Einstein statistics, and the structure is frozen at every temperature. Anharmonicity, the long free paths of sound waves, any electrons' heat and a film's interfaces are left out.", "known_error": "It usually reads low, and it failed its check on films. For about 55 bulk oxide glasses at room temperature, it gave a median 0.8 of the measured value, and 0.65 to 1.1 for eight in ten. About a quarter of those were measured as diffusivities, which we multiplied by our own heat capacities. For 19 oxide and nitride films the median was 0.8 too, but that range was 0.5 to 1.6, and it predicted the changes between one laboratory's films no better than assuming none. In–Zn and In–Ga–Zn oxides read 0.45 to 0.75, and no oxide of Hf or Zr could be checked. Other temperatures are nearly unchecked, and the cold values can be much lower still, as Si₃N₄'s was at 100 K.", "at_300_k_w_per_m_k": 0.738, "along_x_y_and_z_at_300_k_w_per_m_k": [0.715, 0.732, 0.767], "by_temperature_w_per_m_k": {"100 K": 0.409, "150 K": 0.543, "200 K": 0.633, "250 K": 0.695, "300 K": 0.738, "400 K": 0.791, "500 K": 0.821, "600 K": 0.838}}, "dielectric_response": {"method": "Perturbation theory in r²SCAN+rVV10 by our DFT code, on a shifted 2×2×2 mesh, with the ions' part from the harmonic modes at Γ. One soft mode can dominate that part in a cell.", "known_error": "These weren't themselves checked against measurements. In 356 oxide cells both constants were a median 2% above those of a method in VASP, whose static constant erred by about 25% against measured oxides. That one was 1.6 to 1.8 times too high for five of nine films with much La or Zr, and only 0.4 to 0.6 of the four highest measured constants, those of Nb₂O₅, SrTa₂O₆, LaLuO₃ and a bismuth borate.", "electronic_dielectric_constant": 3.89, "static_dielectric_constant": 12.6, "mean_born_charges_e": {"In": 3.35, "O": -1.99, "Si": 3.44, "Sn": 3.99, "Zn": 2.27}}, "run_times": ["r²SCAN+rVV10 relaxation, perturbation theory with a field and Allen–Feldman sums in our DFT code (99 atoms): 699 s on 16 vCPUs (AMD EPYC)."]}